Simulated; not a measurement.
{"series": "Core levels of the products of the adsorption of MoO2Cl2 on the bare (100) faces of group IV", "what_changes": "the crystal", "about": "These values are gathered from the members' own records, and the series may have further members that aren't given here. A pair of members is compared in the methods that have both. The methods disagree on it if two put it in opposite orders, each by more than any stated margin, and it's otherwise too close to tell if one is within that margin. Signs are counted likewise. A percentage is null where the mean size is within the margin. Agreement between methods doesn't show that they're right.", "quantities": [{"quantity": "Mo 3d5/2 binding energy from the clean face's vacuum level, in eV", "methods_and_checks": ["Plane-wave PAW DFT in VASP 6.6.1, as the difference of total energies with and without a core hole, corrected on a surface for the hole's periodic images. Each functional takes the same structure, which r²SCAN+rVV10 in our DFT code relaxed, mostly from a learned potential's proposal. Each element's binding energies are tied to one measured line, so the functionals' agreement on their size shows little, and it's their changes between members that test them. The runs have a frozen core, and on our test molecules r²SCAN's 2p shifts of Al, Si, P and S were on average 6 to 7% larger than all-electron PySCF's, by up to 0.6 eV, and some metals' were off by as large a share or more. A small shift whose initial- and final-state parts nearly cancel can be off by a larger one. A member with unlike atoms of an element gives the sort that its note names. Unless the quantity names an element, that atom can be of another element from one member to the next, as the one that binds comes first. Outside metals each face has its own zero, its vacuum level, so a change of binding energy between faces includes that of their potentials, and spectra wouldn't show it as it stands. Members can differ in their site and coverage, and their own records have the known errors."], "members": [{"member": "bare Si(100), with buckled dimers (p(2×2))", "note": "3d5/2 of Mo in ClMoO2, bonded to 2 O and Cl, and to Si of the surface; its own record has a doubt; its sort is unchecked against measurements. Its energy was slow to settle, probably as electrons drifted into a level that the hole pulls down, so every functional's value may include some or all of that transfer.", "r²SCAN": 234.54, "HSE06": 234.99, "PBEsol": 234.13}, {"member": "bare Si₀.₅Ge₀.₅(100), with buckled dimers (p(2×2))", "note": "3d5/2 of Mo in ClMoO2, bonded to 2 O and Cl, and to Ge of the surface; its own record has a doubt; its sort is unchecked against measurements. Its energy was slow to settle, probably as electrons drifted into a level that the hole pulls down, so every functional's value may include some or all of that transfer.", "r²SCAN": 235.13, "HSE06": 235.61, "PBEsol": 234.75}], "agreement": {"margin": 0.1, "all methods": {"on_each_member's_sign": {"agree": 2, "disagree": 0}, "on_each_pair's_order": {"agree": 1, "disagree": 0}}, "HSE06 against r²SCAN": {"on_each_member's_sign": {"agree": 2, "disagree": 0}, "on_each_pair's_order": {"agree": 1, "disagree": 0}, "mean_difference": 0.465, "mean_absolute_difference_as_percent_of_the_mean_size": 0.2, "mean_absolute_difference_in_changes_between_members_as_percent_of_their_mean_size": 5.1}, "PBEsol against r²SCAN": {"on_each_member's_sign": {"agree": 2, "disagree": 0}, "on_each_pair's_order": {"agree": 1, "disagree": 0}, "mean_difference": -0.395, "mean_absolute_difference_as_percent_of_the_mean_size": 0.2, "mean_absolute_difference_in_changes_between_members_as_percent_of_their_mean_size": 5.1}}}, {"quantity": "shift from free MoO2Cl2's Mo bonded to 2 O and 2 Cl, in eV", "methods_and_checks": ["Plane-wave PAW DFT in VASP 6.6.1, as the difference of total energies with and without a core hole, corrected on a surface for the hole's periodic images. Each functional takes the same structure, which r²SCAN+rVV10 in our DFT code relaxed, mostly from a learned potential's proposal. Each element's binding energies are tied to one measured line, so the functionals' agreement on their size shows little, and it's their changes between members that test them. The runs have a frozen core, and on our test molecules r²SCAN's 2p shifts of Al, Si, P and S were on average 6 to 7% larger than all-electron PySCF's, by up to 0.6 eV, and some metals' were off by as large a share or more. A small shift whose initial- and final-state parts nearly cancel can be off by a larger one. A member with unlike atoms of an element gives the sort that its note names. Unless the quantity names an element, that atom can be of another element from one member to the next, as the one that binds comes first. Outside metals each face has its own zero, its vacuum level, so a change of binding energy between faces includes that of their potentials, and spectra wouldn't show it as it stands. Members can differ in their site and coverage, and their own records have the known errors."], "members": [{"member": "bare Si(100), with buckled dimers (p(2×2))", "note": "3d5/2 of Mo in ClMoO2, bonded to 2 O and Cl, and to Si of the surface; counted from free MoO2Cl2's Mo bonded to 2 O and 2 Cl; its own record has a doubt; its sort is unchecked against measurements. Its energy was slow to settle, probably as electrons drifted into a level that the hole pulls down, so every functional's value may include some or all of that transfer.", "r²SCAN": -5.08, "HSE06": -5.28, "PBEsol": -5.01}, {"member": "bare Si₀.₅Ge₀.₅(100), with buckled dimers (p(2×2))", "note": "3d5/2 of Mo in ClMoO2, bonded to 2 O and Cl, and to Ge of the surface; counted from free MoO2Cl2's Mo bonded to 2 O and 2 Cl; its own record has a doubt; its sort is unchecked against measurements. Its energy was slow to settle, probably as electrons drifted into a level that the hole pulls down, so every functional's value may include some or all of that transfer.", "r²SCAN": -4.48, "HSE06": -4.66, "PBEsol": -4.4}], "agreement": {"margin": 0.1, "all methods": {"on_each_member's_sign": {"agree": 2, "disagree": 0}, "on_each_pair's_order": {"agree": 1, "disagree": 0}}, "HSE06 against r²SCAN": {"on_each_member's_sign": {"agree": 2, "disagree": 0}, "on_each_pair's_order": {"agree": 1, "disagree": 0}, "mean_difference": -0.19, "mean_absolute_difference_as_percent_of_the_mean_size": 4.0, "mean_absolute_difference_in_changes_between_members_as_percent_of_their_mean_size": 3.3}, "PBEsol against r²SCAN": {"on_each_member's_sign": {"agree": 2, "disagree": 0}, "on_each_pair's_order": {"agree": 1, "disagree": 0}, "mean_difference": 0.075, "mean_absolute_difference_as_percent_of_the_mean_size": 1.6, "mean_absolute_difference_in_changes_between_members_as_percent_of_their_mean_size": 1.7}}}, {"quantity": "Cl 2p3/2 binding energy from the clean face's vacuum level, in eV", "methods_and_checks": ["Plane-wave PAW DFT in VASP 6.6.1, as the difference of total energies with and without a core hole, corrected on a surface for the hole's periodic images. Each functional takes the same structure, which r²SCAN+rVV10 in our DFT code relaxed, mostly from a learned potential's proposal. Each element's binding energies are tied to one measured line, so the functionals' agreement on their size shows little, and it's their changes between members that test them. The runs have a frozen core, and on our test molecules r²SCAN's 2p shifts of Al, Si, P and S were on average 6 to 7% larger than all-electron PySCF's, by up to 0.6 eV, and some metals' were off by as large a share or more. A small shift whose initial- and final-state parts nearly cancel can be off by a larger one. A member with unlike atoms of an element gives the sort that its note names. Unless the quantity names an element, that atom can be of another element from one member to the next, as the one that binds comes first. Outside metals each face has its own zero, its vacuum level, so a change of binding energy between faces includes that of their potentials, and spectra wouldn't show it as it stands. Members can differ in their site and coverage, and their own records have the known errors."], "members": [{"member": "bare Si(100), with buckled dimers (p(2×2))", "note": "2p3/2 of Cl, bonded to Si of the surface; its sort is unchecked against measurements", "r²SCAN": 204.11, "HSE06": 204.05, "PBEsol": 204.02}, {"member": "bare Si₀.₅Ge₀.₅(100), with buckled dimers (p(2×2))", "note": "2p3/2 of Cl, bonded to Si of the surface; its sort is unchecked against measurements", "r²SCAN": 203.58, "HSE06": 203.5, "PBEsol": 203.53}], "agreement": {"margin": 0.1, "all methods": {"on_each_member's_sign": {"agree": 2, "disagree": 0}, "on_each_pair's_order": {"agree": 1, "disagree": 0}}, "HSE06 against r²SCAN": {"on_each_member's_sign": {"agree": 2, "disagree": 0}, "on_each_pair's_order": {"agree": 1, "disagree": 0}, "mean_difference": -0.07, "mean_absolute_difference_as_percent_of_the_mean_size": 0.0, "mean_absolute_difference_in_changes_between_members_as_percent_of_their_mean_size": 3.8}, "PBEsol against r²SCAN": {"on_each_member's_sign": {"agree": 2, "disagree": 0}, "on_each_pair's_order": {"agree": 1, "disagree": 0}, "mean_difference": -0.07, "mean_absolute_difference_as_percent_of_the_mean_size": 0.0, "mean_absolute_difference_in_changes_between_members_as_percent_of_their_mean_size": 7.5}}}, {"quantity": "shift from free MoO2Cl2's Cl bonded to Mo, in eV", "methods_and_checks": ["Plane-wave PAW DFT in VASP 6.6.1, as the difference of total energies with and without a core hole, corrected on a surface for the hole's periodic images. Each functional takes the same structure, which r²SCAN+rVV10 in our DFT code relaxed, mostly from a learned potential's proposal. Each element's binding energies are tied to one measured line, so the functionals' agreement on their size shows little, and it's their changes between members that test them. The runs have a frozen core, and on our test molecules r²SCAN's 2p shifts of Al, Si, P and S were on average 6 to 7% larger than all-electron PySCF's, by up to 0.6 eV, and some metals' were off by as large a share or more. A small shift whose initial- and final-state parts nearly cancel can be off by a larger one. A member with unlike atoms of an element gives the sort that its note names. Unless the quantity names an element, that atom can be of another element from one member to the next, as the one that binds comes first. Outside metals each face has its own zero, its vacuum level, so a change of binding energy between faces includes that of their potentials, and spectra wouldn't show it as it stands. Members can differ in their site and coverage, and their own records have the known errors."], "members": [{"member": "bare Si(100), with buckled dimers (p(2×2))", "note": "2p3/2 of Cl, bonded to Si of the surface; counted from free MoO2Cl2's Cl bonded to Mo; its sort is unchecked against measurements", "r²SCAN": -2.43, "HSE06": -2.54, "PBEsol": -2.55}, {"member": "bare Si₀.₅Ge₀.₅(100), with buckled dimers (p(2×2))", "note": "2p3/2 of Cl, bonded to Si of the surface; counted from free MoO2Cl2's Cl bonded to Mo; its sort is unchecked against measurements", "r²SCAN": -2.96, "HSE06": -3.09, "PBEsol": -3.04}], "agreement": {"margin": 0.1, "all methods": {"on_each_member's_sign": {"agree": 2, "disagree": 0}, "on_each_pair's_order": {"agree": 1, "disagree": 0}}, "HSE06 against r²SCAN": {"on_each_member's_sign": {"agree": 2, "disagree": 0}, "on_each_pair's_order": {"agree": 1, "disagree": 0}, "mean_difference": -0.12, "mean_absolute_difference_as_percent_of_the_mean_size": 4.5, "mean_absolute_difference_in_changes_between_members_as_percent_of_their_mean_size": 3.8}, "PBEsol against r²SCAN": {"on_each_member's_sign": {"agree": 2, "disagree": 0}, "on_each_pair's_order": {"agree": 1, "disagree": 0}, "mean_difference": -0.1, "mean_absolute_difference_as_percent_of_the_mean_size": 3.7, "mean_absolute_difference_in_changes_between_members_as_percent_of_their_mean_size": 7.5}}}, {"quantity": "O 1s binding energy from the clean face's vacuum level, in eV", "methods_and_checks": ["Plane-wave PAW DFT in VASP 6.6.1, as the difference of total energies with and without a core hole, corrected on a surface for the hole's periodic images. Each functional takes the same structure, which r²SCAN+rVV10 in our DFT code relaxed, mostly from a learned potential's proposal. Each element's binding energies are tied to one measured line, so the functionals' agreement on their size shows little, and it's their changes between members that test them. The runs have a frozen core, and on our test molecules r²SCAN's 2p shifts of Al, Si, P and S were on average 6 to 7% larger than all-electron PySCF's, by up to 0.6 eV, and some metals' were off by as large a share or more. A small shift whose initial- and final-state parts nearly cancel can be off by a larger one. A member with unlike atoms of an element gives the sort that its note names. Unless the quantity names an element, that atom can be of another element from one member to the next, as the one that binds comes first. Outside metals each face has its own zero, its vacuum level, so a change of binding energy between faces includes that of their potentials, and spectra wouldn't show it as it stands. Members can differ in their site and coverage, and their own records have the known errors."], "members": [{"member": "bare Si(100), with buckled dimers (p(2×2))", "note": "1s of O in ClMoO2, bonded to Mo, and to Si of the surface; its sort is unchecked against measurements", "r²SCAN": 535.7, "HSE06": 535.61, "PBEsol": 535.78}, {"member": "bare Si₀.₅Ge₀.₅(100), with buckled dimers (p(2×2))", "note": "1s of O in ClMoO2, bonded to Mo, and to Si of the surface; its own record has a doubt; its sort is unchecked against measurements. Its energy was slow to settle, probably as electrons drifted into a level that the hole pulls down, so every functional's value may include some or all of that transfer.", "r²SCAN": 535.98, "HSE06": 535.88, "PBEsol": 535.98}], "agreement": {"margin": 0.1, "all methods": {"on_each_member's_sign": {"agree": 2, "disagree": 0}, "on_each_pair's_order": {"agree": 1, "disagree": 0}}, "HSE06 against r²SCAN": {"on_each_member's_sign": {"agree": 2, "disagree": 0}, "on_each_pair's_order": {"agree": 1, "disagree": 0}, "mean_difference": -0.095, "mean_absolute_difference_as_percent_of_the_mean_size": 0.0, "mean_absolute_difference_in_changes_between_members_as_percent_of_their_mean_size": 3.6}, "PBEsol against r²SCAN": {"on_each_member's_sign": {"agree": 2, "disagree": 0}, "on_each_pair's_order": {"agree": 1, "disagree": 0}, "mean_difference": 0.04, "mean_absolute_difference_as_percent_of_the_mean_size": 0.0, "mean_absolute_difference_in_changes_between_members_as_percent_of_their_mean_size": 28.6}}}, {"quantity": "shift from free MoO2Cl2's O bonded to Mo, in eV", "methods_and_checks": ["Plane-wave PAW DFT in VASP 6.6.1, as the difference of total energies with and without a core hole, corrected on a surface for the hole's periodic images. Each functional takes the same structure, which r²SCAN+rVV10 in our DFT code relaxed, mostly from a learned potential's proposal. Each element's binding energies are tied to one measured line, so the functionals' agreement on their size shows little, and it's their changes between members that test them. The runs have a frozen core, and on our test molecules r²SCAN's 2p shifts of Al, Si, P and S were on average 6 to 7% larger than all-electron PySCF's, by up to 0.6 eV, and some metals' were off by as large a share or more. A small shift whose initial- and final-state parts nearly cancel can be off by a larger one. A member with unlike atoms of an element gives the sort that its note names. Unless the quantity names an element, that atom can be of another element from one member to the next, as the one that binds comes first. Outside metals each face has its own zero, its vacuum level, so a change of binding energy between faces includes that of their potentials, and spectra wouldn't show it as it stands. Members can differ in their site and coverage, and their own records have the known errors."], "members": [{"member": "bare Si(100), with buckled dimers (p(2×2))", "note": "1s of O in ClMoO2, bonded to Mo, and to Si of the surface; counted from free MoO2Cl2's O bonded to Mo; its sort is unchecked against measurements", "r²SCAN": -2.69, "HSE06": -2.83, "PBEsol": -2.68}, {"member": "bare Si₀.₅Ge₀.₅(100), with buckled dimers (p(2×2))", "note": "1s of O in ClMoO2, bonded to Mo, and to Si of the surface; counted from free MoO2Cl2's O bonded to Mo; its own record has a doubt; its sort is unchecked against measurements. Its energy was slow to settle, probably as electrons drifted into a level that the hole pulls down, so every functional's value may include some or all of that transfer.", "r²SCAN": -2.41, "HSE06": -2.56, "PBEsol": -2.48}], "agreement": {"margin": 0.1, "all methods": {"on_each_member's_sign": {"agree": 2, "disagree": 0}, "on_each_pair's_order": {"agree": 1, "disagree": 0}}, "HSE06 against r²SCAN": {"on_each_member's_sign": {"agree": 2, "disagree": 0}, "on_each_pair's_order": {"agree": 1, "disagree": 0}, "mean_difference": -0.145, "mean_absolute_difference_as_percent_of_the_mean_size": 5.7, "mean_absolute_difference_in_changes_between_members_as_percent_of_their_mean_size": 3.6}, "PBEsol against r²SCAN": {"on_each_member's_sign": {"agree": 2, "disagree": 0}, "on_each_pair's_order": {"agree": 1, "disagree": 0}, "mean_difference": -0.03, "mean_absolute_difference_as_percent_of_the_mean_size": 1.6, "mean_absolute_difference_in_changes_between_members_as_percent_of_their_mean_size": 28.6}}}, {"quantity": "shift from the substrate's own line, of a surface atom that the species has changed, in eV", "methods_and_checks": ["Plane-wave PAW DFT in VASP 6.6.1, as the difference of total energies with and without a core hole, corrected on a surface for the hole's periodic images. Each functional takes the same structure, which r²SCAN+rVV10 in our DFT code relaxed, mostly from a learned potential's proposal. Each element's binding energies are tied to one measured line, so the functionals' agreement on their size shows little, and it's their changes between members that test them. The runs have a frozen core, and on our test molecules r²SCAN's 2p shifts of Al, Si, P and S were on average 6 to 7% larger than all-electron PySCF's, by up to 0.6 eV, and some metals' were off by as large a share or more. A small shift whose initial- and final-state parts nearly cancel can be off by a larger one. A member with unlike atoms of an element gives the sort that its note names. Unless the quantity names an element, that atom can be of another element from one member to the next, as the one that binds comes first. Outside metals each face has its own zero, its vacuum level, so a change of binding energy between faces includes that of their potentials, and spectra wouldn't show it as it stands. Members can differ in their site and coverage, and their own records have the known errors."], "members": [{"member": "bare Si(100), with buckled dimers (p(2×2))", "note": "2p3/2 of surface Si bonded to 3 Si, and to O of the species; its sort is unchecked against measurements", "r²SCAN": 0.74, "HSE06": 0.75, "PBEsol": 0.67}, {"member": "bare Si₀.₅Ge₀.₅(100), with buckled dimers (p(2×2))", "note": "2p3/2 of surface Si bonded to 2 Si, and to O of the species; its sort is unchecked against measurements", "r²SCAN": 1.04, "HSE06": 1.12, "PBEsol": 0.93}], "agreement": {"margin": 0.1, "all methods": {"on_each_member's_sign": {"agree": 2, "disagree": 0}, "on_each_pair's_order": {"agree": 1, "disagree": 0}}, "HSE06 against r²SCAN": {"on_each_member's_sign": {"agree": 2, "disagree": 0}, "on_each_pair's_order": {"agree": 1, "disagree": 0}, "mean_difference": 0.045, "mean_absolute_difference_as_percent_of_the_mean_size": 5.1, "mean_absolute_difference_in_changes_between_members_as_percent_of_their_mean_size": 23.3}, "PBEsol against r²SCAN": {"on_each_member's_sign": {"agree": 2, "disagree": 0}, "on_each_pair's_order": {"agree": 1, "disagree": 0}, "mean_difference": -0.09, "mean_absolute_difference_as_percent_of_the_mean_size": 10.1, "mean_absolute_difference_in_changes_between_members_as_percent_of_their_mean_size": 13.3}}}]}